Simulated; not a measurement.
{"formula": "CaLaNi17", "space_group": "R3m", "property": "orbital make-up of the electronic states", "method": {"name": "r²SCAN, with Löwdin's projections of the states", "program": "our DFT code", "known_error": "In our tests on 61 crystals, our DFT code and VASP agreed within 0.05 eV on a centre and 1 point on a share nine times in ten, but another choice of orbitals often changes a share by 10 to 60% of itself, and typically moves a centre by 0.1 eV, or by 0.3 for an early metal's d and 0.7 for a metal's p."}, "notes": ["Our DFT code projects the states on free atoms' orbitals, made orthogonal by Löwdin's method, and our own script averages over energy, so counts and shares are approximate.", "A shell's centre is the mean energy of the middle 80% of its filled states, over all its element's atoms, and its marks are the means around their 10% and 90% points. Its count includes its share of the bonds, so a formally empty shell has one too.", "Energies are from the Fermi level, and states are counted down to −12 eV, or −17 for La 5d. A shell may have gaps between its marks, so its centre is a mean and needn't be a level. Weight in a distant band can pull a mark far out, and the centre too.", "Densities of states are of both spins, and are converged to about 5%, except beside narrow peaks and in dips. Those at the Fermi level are averaged over about 0.1 eV, so beside a steep edge they take in its tail.", "The rest of the states lies in shells that aren't named, such as most elements' outer s, or in no orbital, as between the atoms. Most metals' empty p shells aren't projected on, so their neighbours' counts and shares take in part of that weight.", "The empty d shell of Ca is projected on for the shares, and not for the counts.", "The d shells of Ca and La are wide enough to take in part of the neighbours' states, so their weight in the filled states and at the Fermi level can be too high.", "The f shell of La is empty in the free atom, so its count is mixed in from other states, and its weight in the filled states and at the Fermi level depends much on the projection.", "The remaining notes are on the crystal's structure and ground state.", "r²SCAN can give a metal moments that are too large, or that the real one lacks, and can choose the wrong order."], "structure": {"cell": {"a": 8.3, "c": 12.003}, "sites": [["Ca", "3a", 0, 0, -0.0003], ["La", "3a", 0, 0, 0.3152], ["Ni", "3a", 0, 0, 0.562], ["Ni", "3a", 0, 0, 0.7568], ["Ni", "9b", 0.1643, 0.8357, 0.8364], ["Ni", "9b", 0.1677, 0.8323, 0.4933], ["Ni", "9b", 0.1687, 0.8313, 0.1474], ["Ni", "18c", 0.0007, 0.2878, 0.6594]], "relaxed_in": "r²SCAN", "starting_structure": "a calculated one from the Alexandria database"}, "values": {"filled_shells": {"La 5d": {"electrons_per_atom": 2.6, "centre_eV": -2.96, "lower_mark_eV": -5.3, "upper_mark_eV": -1.0}, "La 4f": {"electrons_per_atom": 0.3, "centre_eV": -1.91, "lower_mark_eV": -3.8, "upper_mark_eV": -0.5}, "Ni 3d": {"electrons_per_atom": 8.8, "centre_eV": -2.13, "lower_mark_eV": -3.9, "upper_mark_eV": -0.6}}, "states_at_the_fermi_level_per_eV_per_atom": 0.96, "mean_states_per_eV_per_atom_in_ranges_from_the_fermi_level": {"−1.5 to 0 eV": 1.98, "−0.3 to 0 eV": 1.03, "0 to 0.3 eV": 1.04, "0 to 1.5 eV": 0.61}, "shares_at_the_fermi_level_percent": {"Ni 3d": 89, "La 5d": 1, "Ca 3d": 1, "the rest": 9}, "states_at_the_fermi_level_per_eV_per_atom_of_its_element": {"Ca 3d": 0.12, "La 5d": 0.22, "La 4f": 0.038, "Ni 3d": 0.95}}, "ground_state": {"method": "r²SCAN", "program": "our DFT code", "energy_above_hull_meV_per_atom": 20, "magnetic_order": "ferromagnetic"}, "notes_on_the_results": {"notes": ["Within 1.5 eV of the Fermi level the density of states, per eV and atom and averaged over about 0.1 eV, is highest (2.96) at −1.25 eV. Within 1.5 eV of the Fermi level it is lowest (0.34) at +1.15 eV."]}, "run_times": {"this_property": ["Our DFT code, r²SCAN single point with density of states, 2 runs (19 atoms, 6×6×6 k-mesh, 11×11×11 k-mesh for the density of states, spin-polarised): 8.0 to 8.8 min each on 16 vCPUs (Intel Xeon).", "Of these, the runs added for the analysis of the shells (methods run: r²SCAN) used 2.4 vCPU-hours.", "Of these, the runs added for the analysis of the Fermi level (methods run: r²SCAN) used 2.1 vCPU-hours.", "A calculation may also rest on runs that weren't added for it."]}}